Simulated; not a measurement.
{"formula": "Li2InRhO4", "space_group": "P2/m", "property": "band gap", "method": {"name": "HSE06, without phonons or spin–orbit coupling, but for the values that name the coupling", "program": "dft", "known_error": "In our tests on 13 compounds of Ru, Rh or Os without moments, to which it gave under 2.3 eV, HSE06's gap was always wider than the measured one, by 0.35 eV on average."}, "notes": ["If this gap lies between the filled and the empty d levels of Rh, excitations within that shell can absorb light far below it.", "Coordinates of k are in the reciprocal axes of the conventional cell."], "structure": {"cell": {"a": 5.187, "b": 3.117, "c": 5.305, "beta": 109.64}, "sites": [["Li", "1a", 0, 0, 0], ["Li", "1f", 0, 0.5, 0.5], ["In", "1e", 0.5, 0.5, 0], ["Rh", "1g", 0.5, 0, 0.5], ["O", "2m", 0.2581, 0, 0.7463], ["O", "2n", 0.2684, 0.5, 0.2735]], "relaxed_in": "r²SCAN", "starting_structure": "a calculated one from the Alexandria database"}, "values": {"band_gap_eV": 3.21, "gap_type": "direct", "valence_top_at": "zone-boundary point k = (0.5, 0, −0.5)", "conduction_bottom_at": "zone-boundary point k = (0.5, 0, −0.5)", "least_direct_gap_eV": 3.21, "band_gap_with_spin_orbit_eV": 3.21}, "ground_state": {"method": "r²SCAN", "program": "dft", "energy_above_hull_meV_per_atom": 24, "band_gap_eV": 1.69, "magnetic_order": "none"}, "notes_on_the_results": {"notes": ["Spin–orbit coupling doesn't change the gap in r²SCAN on this structure, and so is taken not to change HSE06's."]}, "run_times": {"this_property": ["HSE06 single point with band energies (8 atoms, 120 k-points, bands at 4 k-points): 11 s on 16 vCPUs (Intel Xeon).", "r²SCAN+SOC single point with band energies (8 atoms, 120 k-points, with a search for the band edges over many further k-points): 7 s on 16 vCPUs (Intel Xeon).", "Together these used 4.8 vCPU-minutes.", "Of these, the runs added for a study of the band edges with spin–orbit coupling (methods run: r²SCAN+SOC) used 1.9 vCPU-minutes.", "A calculation may also rest on runs that weren't added for it."]}}